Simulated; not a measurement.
{"formula": "Sr3P4", "space_group": "Fdd2", "property": "second-order optical susceptibility", "method": {"name": "r²SCAN perturbation theory to third order, for the electrons at low frequency with the ions held, on the structure from r²SCAN+rVV10", "program": "The DFT code, with our own scripts for the figures over directions", "known_error": "In our tests on CdTe, ZnGeP₂, GaAs and ZnO, whose gaps in r²SCAN are under 1.5 eV, the largest entries were 1.2, 1.2, 1.35 and 3.2 times those measured with infrared light (ZnO's by Zu et al., arXiv:2304.14532), and a smaller entry was far rougher."}, "notes": ["The response has local fields but no excitons, and keeps r²SCAN's own gap, which is about 1.2 eV on its k-mesh, though a mesh can miss the band edges.", "d is half of χ⁽²⁾, in Voigt's notation with x, y and z along a, b and c. Symmetry, and Kleinman's at low frequency, gives the entries that aren't listed, and all change sign in the inverted crystal.", "A powder's d is Kurtz and Perry's root mean square over orientations, which ignores phase matching. The largest d is a size, without its sign."], "caution": "The crystal's structure or ground state is in some doubt; see the notes after the results.", "values": {"powder_d_pm_per_V": 14.6, "largest_d_with_pump_and_harmonic_polarised_alike_pm_per_V": 25.4, "light_polarised_for_that_d": "at θ = 49° from z and φ = 90° from x", "d_pm_per_V": {"d32": 19.4, "d33": 12.9, "d31": -2.22}, "refractive_indices_for_light_polarised": {"along a": 3.099, "along b": 2.844, "along c": 2.705}, "miller_ratio_pm_per_V": 0.037}, "structure": {"cell": {"a": 14.26, "b": 17.33, "c": 5.833}, "sites": [["Sr", "8a", 0, 0, 0], ["Sr", "16b", 0.0022, 0.1684, 0.5048], ["P", "16b", 0.0808, 0.4988, 1.002], ["P", "16b", 0.0915, 0.1726, 0.9948]], "relaxed_in": "r²SCAN+rVV10", "starting_structure": "a measured one from the Crystallography Open Database"}, "ground_state": {"method": "r²SCAN+rVV10", "program": "dft", "energy_above_hull_meV_per_atom": 0, "magnetic_order": "none"}, "notes_on_the_results": {"notes": ["Miller's ratio is the powder's d over the cube of the mean linear susceptibility. The run bounds its own numerical error at 0.02 pm/V in an entry of d.", "The remaining notes are on the crystal's structure and ground state.", "At its size, the gap in r²SCAN+rVV10 is typically 20 to 40% too narrow, by our tests, and can be under half the real one."]}, "run_times": {"this_property": ["r²SCAN DFPT Raman tensors and χ⁽²⁾ with their ground state (14 atoms, 24 k-points, 81-point k-mesh for the density and further k-points of its own for the field's response): 5.9 min on 16 vCPUs (AMD EPYC)."]}}